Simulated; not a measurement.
{"formula": "YTi4Co5", "space_group": "P4/mmm", "property": "relaxed structure and formation energy", "method": {"name": "r²SCAN", "program": "dft", "known_error": "On magnetic metals in our tests, it missed measured formation enthalpies by 0.08 eV per atom and volumes by 2% on average. Its competing phases and elements may have used any of our builds. Put on one zero, their energies agreed within 0.13 meV per atom in nine of ten, but about one magnetic run in fifty ended in another state."}, "notes": ["A learned potential took the relaxation's first steps, and DFT finished it. No distortion of lower symmetry was looked for, except any that an order of spins or orbitals brings, so the crystal may be unstable against one.", "The hull is built from a list of measured and predicted phases of these elements, in the same method. Most of those were relaxed by a learned potential and then loosely by DFT, which in a few left the potential's cell as it was.", "In our tests the cohesive energies of 22 transition metals missed by 0.4 eV per atom on average, and a compound carries its elements' errors in proportion.", "The states at the Fermi level are averaged over about 0.1 eV.", "A label such as Ti1 counts that element's sites, in the structure's order.", "The formation energy is relative to hcp Y (ferromagnetic in r²SCAN, unlike the real metal; the moments lower that metal by about 40 meV per Y atom), ω-Ti (lower in r²SCAN than its usual form) and ferromagnetic fcc Co (lower in r²SCAN than its usual form).", "Our list of phases has no other structure of this formula, so none was compared.", "r²SCAN puts the magnetic metals Cr, Fe and Co too low in energy beside many of their compounds, so one that has been made can seem unstable, most of all where that element is among its competing phases. In our tests, the formation energies of CoSb, Co₂P, Zr₂Co, HfCo₂, FeGe, FeSi and Cr₃Si lay about 0.1 to 0.2 eV per atom above measured ones, but those of Pt's alloys with Cr or Fe (CrPt₃, FePt, FePt₃ and Fe₃Pt) lay about as far below.", "r²SCAN can give a metal moments that are too large, or that the real one lacks, and can choose the wrong order."], "caution": "Some of these results are doubtful; see the notes after them.", "structure": {"cell": {"a": 3.045, "c": 15.517}, "sites": [["Y", "1a", 0, 0, 0], ["Ti", "2g", 0, 0, 0.2125], ["Ti", "2g", 0, 0, 0.4046], ["Co", "1d", 0.5, 0.5, 0.5], ["Co", "2h", 0.5, 0.5, 0.1283], ["Co", "2h", 0.5, 0.5, 0.3112]], "relaxed_in": "r²SCAN", "before_relaxation": {"source": "a calculated one from the Alexandria database", "space_group": "P4/mmm", "cell": {"a": 3.013, "c": 15.595}, "sites": [["Y", "1a", 0, 0, 0], ["Ti", "2g", 0, 0, 0.215], ["Ti", "2g", 0, 0, 0.4058], ["Co", "1d", 0.5, 0.5, 0.5], ["Co", "2h", 0.5, 0.5, 0.1365], ["Co", "2h", 0.5, 0.5, 0.3169]]}}, "values": {"formation_energy_eV_per_atom": -0.318, "energy_above_hull_meV_per_atom": 32, "cohesive_energy_eV_per_atom": 4.97, "band_gap_eV": 0.0, "states_at_fermi_level_per_eV_per_atom": 0.51, "unenhanced_sommerfeld_coefficient_mJ_per_K2_per_mol_of_atoms": 1.2, "density_g_per_cm3": 6.64, "volume_Å3_per_atom": 14.39, "magnetic_order": "ferromagnetic", "kind_of_order_is_decided_in_this_method": false, "net_moment_μB_per_formula_unit": 4.08, "dimensions_of_bonding": 3, "is_polar": false, "nearest_neighbours_Å": {"Ti–Co": 2.52, "Y–Co": 2.93}, "neighbours": {"Y": "8 Co at 2.93 Å, 4 Y at 3.04 Å and 2 Ti at 3.30 Å", "Ti1": "8 Co (4 at 2.52 and 4 at 2.64 Å), 5 Ti (1 at 2.98 and 4 at 3.04 Å) and 1 Y at 3.30 Å", "Ti2": "8 Co (4 at 2.59 and 4 at 2.61 Å) and 6 Ti (1 at 2.96, 1 at 2.98 and 4 at 3.04 Å)", "Co1": "8 Ti at 2.61 Å and 6 Co (2 at 2.93 and 4 at 3.04 Å)", "Co2": "4 Ti at 2.52 Å, 5 Co (1 at 2.84 and 4 at 3.04 Å) and 4 Y at 2.93 Å", "Co3": "8 Ti (4 at 2.59 and 4 at 2.64 Å) and 6 Co (1 at 2.84, 1 at 2.93 and 4 at 3.04 Å)"}, "lowest_mixture_of_other_formulas": [{"formula": "TiCo", "space_group": "Pm-3m", "share_of_atoms": 0.8, "formation_energy_eV_per_atom": -0.408, "structure_is_from": "the Materials Project"}, {"formula": "YCo", "space_group": "R-3m", "share_of_atoms": 0.2, "formation_energy_eV_per_atom": -0.116, "structure_is_from": "the Materials Project"}], "energy_above_that_mixture_meV_per_atom": 32}, "notes_on_the_results": {"notes": ["Another state ties with parallel spins, which are shown by convention.", "The relaxed crystal is itself among the listed phases, one from Alexandria.", "The magnetic order is undecided, since the lowest states are too close to rank with confidence."]}, "run_times": {"relaxation_and_ground_state": ["The learned potential PET-OMat, first guess at the structure, which DFT may not use (10 atoms): 9 s on 4 vCPUs (AMD EPYC).", "r²SCAN single point, 2 runs (10 atoms, spin-polarised): 21 s (64 k-points) and 52 s (324 k-points, light settings) on 4 vCPUs (AMD EPYC).", "r²SCAN relaxation, 5 runs (spin-polarised): from 16 s (10 atoms, 288 k-points, 6 steps) to 35 s (20 atoms, 144 k-points, 5 steps) on 16 vCPUs (AMD EPYC), summing to 2.0 min.", "r²SCAN single point, 8 runs (10 atoms, light settings): from 10 s (324 k-points) to 29 s (512 k-points, spin-polarised) on 4 vCPUs (AMD EPYC), summing to 2.0 min.", "r²SCAN single point, 24 runs (spin-polarised): from 11 s (20 atoms, 196 k-points, light settings) to 64 s (40 atoms, 128 k-points, light settings) on 16 vCPUs (AMD EPYC), summing to 8.9 min.", "r²SCAN single point with band energies (10 atoms, 676 k-points, bands at 162 k-points, spin-polarised): 25 s on 16 vCPUs (AMD EPYC).", "Together these used 3.2 vCPU-hours."]}}